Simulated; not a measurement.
{"formula": "Ba2Ir4Si5", "space_group": "Cmcm", "property": "electric field gradients and quadrupole couplings", "method": {"name": "r²SCAN", "program": "dft", "known_error": "These runs use's own PAW data, which differ from the ground state's."}, "notes": ["The gradients are for atoms at rest. Vzz is the tensor's principal value of largest size. A coupling is the size of eQVzz/h, for the isotope's tabulated quadrupole moment Q (Stone, IAEA, INDC(NDS)-0833, 2021). A site's number counts its element's sites in the structure's order.", "Spin–orbit coupling is left out, which can move the gradients at and beside Ir. In our tests it moved some heavy elements' by next to nothing, and Bi's in Bi₂Se₃ by over half.", "The remaining notes are on the crystal's structure and ground state.", "In an intermetallic compound, boride, carbide or silicide of a transition metal, the gap in r²SCAN can be too wide as well as too narrow."], "values": {"sites": {"Ba": {"Vzz_1e21_V_per_m2": 17.5, "asymmetry": 0.16, "isotope": "137Ba", "quadrupole_coupling_size_MHz": 100, "highest_NQR_line_MHz": 50.2}, "Ir1": {"Vzz_1e21_V_per_m2": -20.6, "asymmetry": 0.33, "Vzz_axis": "along c (towards a neighbouring Si)", "isotope": "191Ir", "quadrupole_coupling_size_MHz": 407, "highest_NQR_line_MHz": 207}, "Ir2": {"Vzz_1e21_V_per_m2": -21.7, "asymmetry": 0.44, "Vzz_axis": "along a", "isotope": "191Ir", "quadrupole_coupling_size_MHz": 428, "highest_NQR_line_MHz": 221}, "Si1": {"Vzz_1e21_V_per_m2": -3.91, "asymmetry": 0.57}, "Si2": {"Vzz_1e21_V_per_m2": -7.44, "asymmetry": 0.57}, "Si3": {"Vzz_1e21_V_per_m2": -7.15, "asymmetry": 0.51}}}, "structure": {"cell": {"a": 11.123, "b": 6.621, "c": 11.364}, "sites": [["Ba", "8e", 0.2033, 0, 0], ["Ir", "8f", 0, 0.3038, 0.1328], ["Ir", "8g", 0.1232, 0.649, 0.25], ["Si", "4c", 0, 0.975, 0.25], ["Si", "8f", 0, 0.3457, 0.5725], ["Si", "8g", 0.1881, 0.2975, 0.25]], "relaxed_in": "r²SCAN", "starting_structure": "a guess, made by putting other elements into another crystal's structure, and relaxing or resizing it with learned potentials"}, "ground_state": {"method": "r²SCAN", "program": "dft", "energy_above_hull_meV_per_atom": 42, "magnetic_order": "none"}, "notes_on_the_results": {"notes": ["By Löwdin's projections in the DFT code, Ir1's d orbitals hold 8.06 electrons, and dxy + dx²−y² − (dxz + dyz)/2 − dz² is +0.03, with z along the axis of Vzz; Ir2's d orbitals hold 8.05 electrons, and dxy + dx²−y² − (dxz + dyz)/2 − dz² is −0.04, with z along the axis of Vzz. These counts move charge from anions to cations, so they compare only between sites with like neighbours, and to about 0.03 electron. A positive imbalance makes Vzz more positive, but uneven p orbitals, which aren't counted, often outweigh it.", "The gradient at Ir1 and Ir2 is less sure than the known error says."]}, "run_times": {"this_property": ["r²SCAN single point with electric field gradients (22 atoms, 108 k-points): 84 s on 4 vCPUs (Intel Xeon).", "r²SCAN single point (22 atoms, 108 k-points): 15 s on 16 vCPUs (AMD EPYC).", "Together these used 9.6 vCPU-minutes."]}}